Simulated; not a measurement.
{"conductor": "W (bcc)", "boundary": "Σ7 (321)[-111] symmetric tilt boundary", "disorientation_deg": 38.2, "guest": "N", "series": ["The resistance that guests add to the Σ7 (321)[-111] symmetric tilt boundary of W (bcc)", "The resistance that N adds to conductors' grain boundaries"], "method": "Landauer transmission at zero bias between two semi-infinite perfect crystals, from plane-wave PAW DFT in our DFT code, in r²SCAN, PBEsol, LAK (the meta-GGA of Lebeda, Aschebrock and Kümmel) and PBEsol+SOC (with spin–orbit coupling), all on one structure. The junction's potential comes from a slab of 60 atoms, with about 15 Å or more of each crystal, k-points that span 38 Å or more, a Gaussian smearing of 0.1 eV and no search for lower electronic states. Each crystal's potential comes from a bulk run of its own. The plane waves fade out smoothly around 510 eV in r²SCAN, 480 eV in PBEsol, 570 eV in LAK and 480 eV in PBEsol+SOC. The conductance per area, G, is averaged over the electrons' energies at 300 K, with the atoms at rest, and is summed over 1,755 inequivalent k-points in r²SCAN, which the program refined. With G₁ and G₂ the perfect crystals' ballistic conductances, the specific resistance is 1/G − (1/G₁ + 1/G₂)/2, a formula that takes the arriving electrons' directions to be randomised. 1 fΩ m² is 10⁻¹⁵ Ω m². Those sizes and methods are of the cell with 5.32 guests per nm². The clean boundary has the same cutoffs, in its own repeat.", "structure_found_by": "The clean boundary is flat, ordered and at 0 K. 3,081 trials on interatomic potentials, ranked by the learned potential PET-MAD, proposed its forms. r²SCAN relaxed the best in a periodic bicrystal, whose boundaries are about 13 Å apart, and this is the lowest that ended soundly, or the simplest that ties with it. It was then set between two perfect crystals at r²SCAN's lattice, which were held at the offset of that bicrystal's grains, and r²SCAN relaxed the 20 Å between them again, in a slab with about 7 Å or more of each. At 1.06 guests per nm², a learned potential proposed the guest's sites, r²SCAN relaxed 7 of them, and the lowest sound one was taken. Each denser cell starts from that site in a smaller repeat, with no new search, so it needn't be the lowest form at its coverage, and whether it would form wasn't calculated. Every cell was relaxed as a bicrystal with guests at one of its two boundaries, whose grains could part and slide, and then between perfect crystals as the clean one was. The guests are an ordered array, and not a random one. The dilute guest had no moment over 0.1 μB, so no cell has spin.", "tests": "On 15 ordered grain boundaries in 11 conductors, 25 Å of each crystal in the slab changed the resistance by at most 0.5%. Relaxing a region about 10 Å thicker around each of those boundaries changed its resistance by at most 2%. As a second code, SIESTA with TBtrans repeated 200 of our smaller ordered boundaries in PBEsol, on the same structures and by the same formula. Of those, 95 had a guest, and 183 were drawn at random. It gave no result on 2 more. Our DFT code's whole resistance differed from SIESTA's by a median 1.3%, and by at most 20%. In seven null tests, in which the guest was the host's own atom in a shaken supercell, the resistance came within 1.5% of the clean boundary's, and our margin for a real change is twice that. Without the refined run, what the guests add in the main method moved by a median 0.2% of the clean boundary's resistance, and by at most 3%, in 51 cells of 19 cases. A null test at copper's coherent twin was then 3.6% off, so without that run the margin is 7% at a boundary that reflects under a tenth.", "lab_check": "We found no usable measurement of what a known amount of an impurity adds to a boundary's resistance. On elemental metals' clean boundaries this method missed its lab check, as in earlier studies, since real polycrystals resisted up to several times as much.", "the_dilute_site": {"about": "In r²SCAN, PBEsol and RPBE, on r²SCAN's structures, scaled to each method's lattice, at a fixed length and at 0 K. A negative energy favours the boundary over the guest's lowest site in the bulk. In 20 tests, twice the area moved such an energy by about 0.04 eV on average (3 to 6% of the mean size), and by 0.2 eV at most. The lab check above isn't of these energies.", "sort": "an added atom", "distance_from_the_boundary's_plane_A": 0.73, "segregation_energy_eV": {"r²SCAN": -2.3, "PBEsol": -2.25, "RPBE": -2.14}}, "by_coverage": [{"guests_per_nm2": 1.06, "guests'_spacing_along_their_rows_and_between_those_A": [9.4, 10.1], "doubts": ["Some of these results are doubtful; see the notes after them."], "results": {"r²SCAN": {"specific_resistance_fOhm_m2": 1.24, "conductance_per_fOhm_m2": 0.4087, "perfect_crystal's_ballistic_conductance_per_fOhm_m2": 0.832, "percent_of_channels_reflected": 50.9, "program's_estimate_of_the_k_sum's_error_in_the_conductance_percent": 0.7}, "PBEsol": {"specific_resistance_fOhm_m2": 1.16, "conductance_per_fOhm_m2": 0.4441, "perfect_crystal's_ballistic_conductance_per_fOhm_m2": 0.914, "percent_of_channels_reflected": 51.4, "program's_estimate_of_the_k_sum's_error_in_the_conductance_percent": 0.8}, "LAK": {"specific_resistance_fOhm_m2": 1.46, "conductance_per_fOhm_m2": 0.3522, "perfect_crystal's_ballistic_conductance_per_fOhm_m2": 0.726, "percent_of_channels_reflected": 51.5, "program's_estimate_of_the_k_sum's_error_in_the_conductance_percent": 0.7}, "PBEsol+SOC": {"specific_resistance_fOhm_m2": 1.38, "conductance_per_fOhm_m2": 0.3749, "perfect_crystal's_ballistic_conductance_per_fOhm_m2": 0.776, "percent_of_channels_reflected": 51.7, "program's_estimate_of_the_k_sum's_error_in_the_conductance_percent": 0.8}}, "clean_boundary's_specific_resistance_fOhm_m2": {"r²SCAN": 1.17, "PBEsol": 1.1, "LAK": 1.37, "PBEsol+SOC": 1.28}, "added_resistance_fOhm_m2": {"r²SCAN": 0.07, "PBEsol": 0.05, "LAK": 0.09, "PBEsol+SOC": 0.09}, "added_as_percent_of_the_clean": {"r²SCAN": 6, "PBEsol": 5, "LAK": 6, "PBEsol+SOC": 7}, "agreement": "All 4 methods with a value have it raise the resistance, by 5% to 7%.", "in_r²SCAN": {"guest's_neighbours_within_1.25_times_its_shortest_bonds_A": {"W": [2.03, 2.04, 2.1, 2.12, 2.18]}, "widening_over_the_clean_boundary_A": 0.04, "grains'_slide_from_the_start_A": 0.11, "largest_change_in_a_distance_under_3.5_A_from_the_start_A": 0.04, "guest's_Bader_charge_e": -1.53}, "notes_on_the_results": {"doubts": ["In r²SCAN and PBEsol and LAK and PBEsol+SOC this cell or the clean one lacks the second, refined self-consistent run, so their difference is less sure."]}}, {"guests_per_nm2": 2.66, "guests'_spacing_along_their_rows_and_between_those_A": [5.5, 6.8], "doubts": ["Some of these results are doubtful; see the notes after them."], "results": {"r²SCAN": {"specific_resistance_fOhm_m2": 1.42, "conductance_per_fOhm_m2": 0.3802, "perfect_crystal's_ballistic_conductance_per_fOhm_m2": 0.829, "percent_of_channels_reflected": 54.1, "program's_estimate_of_the_k_sum's_error_in_the_conductance_percent": 0.7}, "PBEsol": {"specific_resistance_fOhm_m2": 1.31, "conductance_per_fOhm_m2": 0.4153, "perfect_crystal's_ballistic_conductance_per_fOhm_m2": 0.914, "percent_of_channels_reflected": 54.5, "program's_estimate_of_the_k_sum's_error_in_the_conductance_percent": 0.8}, "LAK": {"specific_resistance_fOhm_m2": 1.63, "conductance_per_fOhm_m2": 0.3322, "perfect_crystal's_ballistic_conductance_per_fOhm_m2": 0.724, "percent_of_channels_reflected": 54.1, "program's_estimate_of_the_k_sum's_error_in_the_conductance_percent": 0.7}, "PBEsol+SOC": {"specific_resistance_fOhm_m2": 1.55, "conductance_per_fOhm_m2": 0.3527, "perfect_crystal's_ballistic_conductance_per_fOhm_m2": 0.775, "percent_of_channels_reflected": 54.5, "program's_estimate_of_the_k_sum's_error_in_the_conductance_percent": 0.8}}, "clean_boundary's_specific_resistance_fOhm_m2": {"r²SCAN": 1.17, "PBEsol": 1.1, "LAK": 1.37, "PBEsol+SOC": 1.28}, "added_resistance_fOhm_m2": {"r²SCAN": 0.25, "PBEsol": 0.21, "LAK": 0.25, "PBEsol+SOC": 0.26}, "added_as_percent_of_the_clean": {"r²SCAN": 21, "PBEsol": 19, "LAK": 19, "PBEsol+SOC": 20}, "agreement": "All 4 methods with a value have it raise the resistance, by 19% to 21%.", "in_r²SCAN": {"guest's_neighbours_within_1.25_times_its_shortest_bonds_A": {"W": [2.04, 2.05, 2.12, 2.13, 2.18]}, "widening_over_the_clean_boundary_A": 0.08, "grains'_slide_from_the_start_A": 0.22, "largest_change_in_a_distance_under_3.5_A_from_the_start_A": 0.2, "guest's_Bader_charge_e": -1.52}, "notes_on_the_results": {"doubts": ["In r²SCAN and PBEsol and LAK and PBEsol+SOC this cell or the clean one lacks the second, refined self-consistent run, so their difference is less sure.", "In the transmission's longer slab r²SCAN leaves a force of 0.11 eV/Å on a relaxed atom."]}}, {"guests_per_nm2": 5.32, "guests'_spacing_along_their_rows_and_between_those_A": [2.7, 6.8], "doubts": ["Some of these results are doubtful; see the notes after them."], "results": {"r²SCAN": {"specific_resistance_fOhm_m2": 1.6, "conductance_per_fOhm_m2": 0.3562, "perfect_crystal's_ballistic_conductance_per_fOhm_m2": 0.832, "percent_of_channels_reflected": 57.2, "program's_estimate_of_the_k_sum's_error_in_the_conductance_percent": 0.7}, "PBEsol": {"specific_resistance_fOhm_m2": 1.5, "conductance_per_fOhm_m2": 0.3851, "perfect_crystal's_ballistic_conductance_per_fOhm_m2": 0.913, "percent_of_channels_reflected": 57.8, "program's_estimate_of_the_k_sum's_error_in_the_conductance_percent": 0.7}, "LAK": {"specific_resistance_fOhm_m2": 1.76, "conductance_per_fOhm_m2": 0.3189, "perfect_crystal's_ballistic_conductance_per_fOhm_m2": 0.726, "percent_of_channels_reflected": 56.1, "program's_estimate_of_the_k_sum's_error_in_the_conductance_percent": 0.7}, "PBEsol+SOC": {"specific_resistance_fOhm_m2": 1.76, "conductance_per_fOhm_m2": 0.3274, "perfect_crystal's_ballistic_conductance_per_fOhm_m2": 0.775, "percent_of_channels_reflected": 57.8, "program's_estimate_of_the_k_sum's_error_in_the_conductance_percent": 0.8}}, "clean_boundary's_specific_resistance_fOhm_m2": {"r²SCAN": 1.17, "PBEsol": 1.1, "LAK": 1.37, "PBEsol+SOC": 1.28}, "added_resistance_fOhm_m2": {"r²SCAN": 0.43, "PBEsol": 0.4, "LAK": 0.38, "PBEsol+SOC": 0.48}, "added_as_percent_of_the_clean": {"r²SCAN": 37, "PBEsol": 36, "LAK": 28, "PBEsol+SOC": 37}, "agreement": "All 4 methods with a value have it raise the resistance, by 28% to 37%.", "in_r²SCAN": {"guest's_neighbours_within_1.25_times_its_shortest_bonds_A": {"W": [2.05, 2.06, 2.1, 2.14, 2.25]}, "widening_over_the_clean_boundary_A": 0.13, "grains'_slide_from_the_start_A": 0.21, "largest_change_in_a_distance_under_3.5_A_from_the_start_A": 0.21, "guest's_Bader_charge_e": -1.48}, "notes_on_the_results": {"doubts": ["In r²SCAN and PBEsol and LAK and PBEsol+SOC this cell or the clean one lacks the second, refined self-consistent run, so their difference is less sure.", "In the transmission's longer slab r²SCAN leaves a force of 0.10 eV/Å on a relaxed atom."]}}], "the_boundary": {"about": "In r²SCAN, for the clean boundary in the periodic bicrystal. A bond joins atoms within 3.83 Å. An atom is disturbed if its neighbours lie, as a root mean square, over a tenth of the shortest bond from their places in either grain.", "lattice_constants_A": [3.169, 3.169, 3.169], "energy_J_m2": 2.531, "excess_volume_A3_per_A2": 0.29, "repeat's_area_A2": 18.8, "the_boundary's_plane_is": "no mirror or glide plane", "disturbed_atoms_per_nm2": 31.9, "net_bonds_missing_per_nm2": 5.3, "shortest_distances_A": {"bicrystal": {"W–W": 2.55}, "bulk": {"W–W": 2.74}}}, "structure_at_5.32_guests_per_nm2": {"guest's_place_among_the_atoms_between_counted_from_0": 10, "repeat_in_the_plane_A": [[2.7444, 0.0, 0.0], [-0.9148, 6.8458, 0.0]], "lower_crystal": {"fills_the_heights_below_A": 3.386, "vectors_A": [[2.7444, 0.0, 0.0], [-0.9148, 6.8458, 0.0], [-0.9148, 2.4449, 0.8469]], "atoms_A": [["W", 1.329, 4.643, 6.35]]}, "atoms_between_A": [["W", 0.418, 4.151, 3.809], ["W", -0.503, 6.597, 4.651], ["W", 2.244, 2.192, 5.504], ["W", 1.325, 4.635, 6.339], ["W", 1.334, 0.24, 7.194], ["W", 0.425, 2.681, 8.065], ["W", -0.513, 5.114, 8.86], ["W", 2.282, 0.749, 9.737], ["W", 1.465, 3.14, 10.692], ["W", 0.303, 5.616, 11.3], ["N", 1.645, 4.371, 12.325], ["W", 0.467, 1.178, 12.369], ["W", 1.318, 5.839, 13.733], ["W", 2.07, 3.237, 14.225], ["W", 0.355, 0.903, 15.285], ["W", 0.328, 5.25, 16.117], ["W", 1.244, 2.834, 16.892], ["W", 2.169, 0.387, 17.791], ["W", -0.587, 4.781, 18.627], ["W", 0.326, 2.343, 19.459], ["W", 0.321, 6.743, 20.321], ["W", 1.238, 4.294, 21.167], ["W", 2.149, 1.854, 22.013], ["W", -0.59, 6.255, 22.856]], "upper_crystal": {"fills_the_heights_above_A": 23.28, "vectors_A": [[-2.7444, 0.0, 0.0], [0.9148, -6.8458, 0.0], [0.9148, -2.4449, 0.8469]], "atoms_A": [["W", 0.322, 2.345, 19.469]]}}, "run_times": ["r²SCAN relaxation between two leads, in our DFT code, 2 runs (39 to 40 atoms): 52 to 130 s each on 16 vCPUs (AMD EPYC, Intel Xeon).", "r²SCAN relaxation of a bicrystal and its third vector, in our DFT code, 2 runs (150 to 151 atoms): 295 to 349 s each on 32 vCPUs (AMD EPYC, AMD EPYC 9755).", "r²SCAN relaxation between two leads, in our DFT code (196 atoms): 572 s on 32 vCPUs (AMD EPYC).", "r²SCAN transmission in our DFT code, 2 runs (119 to 296 atoms): 197 to 787 s each on one H100.", "PBEsol transmission in our DFT code, 2 runs (119 to 296 atoms): 164 to 708 s each on one H100.", "LAK transmission in our DFT code, 2 runs (119 to 296 atoms): 222 to 838 s each on one H100.", "transmission in our DFT code, with no result as it ran out of memory: 166 s on one H100.", "PBEsol+SOC transmission in our DFT code, in which at least one calculation stopped for want of memory: 5 s on 32 vCPUs (Intel Xeon).", "PBEsol+SOC transmission in our DFT code, 4 runs (59 to 296 atoms): 318 to 7,759 s each on one H100.", "r²SCAN transmission in our DFT code, 2 runs (59 to 60 atoms): 1,277 to 2,706 s each on 16 vCPUs (AMD EPYC, AMD EPYC 9R45).", "PBEsol transmission in our DFT code, 2 runs (59 to 60 atoms): 1,369 to 2,539 s each on 16 vCPUs (AMD EPYC, Intel Xeon).", "LAK transmission in our DFT code, 2 runs (59 to 60 atoms): 2,305 to 3,850 s each on 16 vCPUs (AMD EPYC, Intel Xeon).", "r²SCAN relaxation of a bicrystal and its third vector, in our DFT code, 4 runs (30 to 61 atoms): 73 to 132 s each on 16 vCPUs (AMD EPYC, Intel Xeon).", "r²SCAN relaxation between two leads, in our DFT code (79 atoms): 13 s on one H100."]}